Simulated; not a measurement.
{"material": "GaN with Mg on 12.5% of the cation sites and Si on 12.5% of the cation sites, stress-free", "series": ["GaN with 6 Mg on cation sites and 6 X on cation sites, in a cell of 48 formula units, stress-free: the element X changes", "GaN with n Mg on cation sites and n Si on cation sites, in a cell of 48 formula units, stress-free: the number n changes", "GaN with 6 X on cation sites and 6 Si on cation sites, in a cell of 48 formula units, stress-free: the element X changes"], "method": "Plane-wave PAW DFT in our DFT code, with static nuclei, in a neutral periodic cell of 48 formula units, Ga36Mg6Si6N48. Structures were searched with the learned potential PET-MAD, which also proposed the steps, and relaxed on r²SCAN+rVV10's forces at the k-point (¼, ¼, ¼). Values in r²SCAN, PBEsol and LDA are each relaxed again in that functional, on its own lattice, and HSE06's are single points on the r²SCAN+rVV10 structures. Energies, gaps and charges are taken on four k-points that include Γ, after a search for lower electronic states, which also tries spin in the main method, and in the others if the gap is narrow. A gap is between the last filled and the first empty level there, a defect's included. The smooth cutoff is centred at 570 eV, or 510 eV in HSE06. The cell's size and c/a are free, and it keeps its hexagonal or cubic shape. The cations are in one fixed quasi-random arrangement. Coordinations are Hoppe's effective ones, with their weighted bond lengths. The layered structure is the wurtzite's own cell, relaxed with each column's mean buckling held at zero, so it needn't be a minimum. Rock salt and zinc blende have a quasi-random arrangement of their own. Two cells' levels are lined up by the mean electrostatic potential at their N atoms. There is no vibrational, surface or interface energy.", "known_errors": ["The checks against measurements give mean differences, for r²SCAN+rVV10 unless another method is named. Our marks were set beforehand. A value's is in brackets, and changes between compositions or stresses have to be within 50% of their size, with 80% going the right way.", "The lattice constant a, against AlScN and GaScN films: 0.8% off on 13 values (mark 1%); the changes are 31% off; 9 of 9 go the right way. This met our marks.", "The ratio c/a, against AlScN, AlBN, GaScN and ZnMgO films: 0.9% off on 20 values (mark 1.5%); the changes are 33% off; 12 of 12 go the right way. This met our marks.", "The HSE06 gap, against AlScN, AlBN, AlYN and ZnMgO films: 12% off on 13 values (mark 10%); the changes are 39% off; 7 of 8 go the right way. This missed our marks.", "The dopant's share past which rock salt is lower than wurtzite, against where it first appears in films: 33% off on 4 values (mark 25%). This missed our marks. It's 49% against 35 to 40% in AlScN, 37% against 58% in ZnMgO, and 19% against 30% in AlCrN.", "Other dopants weren't checked, nor the effects of vacancies or strain.", "VASP's r²SCAN+rVV10 differs by 1% on 7 energies (of 339 meV per formula unit on average).", "In undoped crystals, on 33 energies (of 350 meV per formula unit on average), the differences from the RPA are 3% for r²SCAN+rVV10, 5% for r²SCAN, 9% for PBEsol, 6% for LDA and 4% for HSE06.", "A doped cell's stress-free phases are searched twice, the second time harder. So a lower form may remain.", "Another quasi-random arrangement of the dopants changed 36 energies between phases by 5% on average, and 27 meV per formula unit at most."], "energy_over_the_wurtzite_phase_meV_per_formula_unit": {"layered hexagonal (held flat)": {"r²SCAN+rVV10": 424.8, "r²SCAN": 432.9, "PBEsol": 396.1, "LDA": 408.3, "HSE06": 428.0, "methods_agree_on_the_sign": "yes"}, "rock salt": {"r²SCAN+rVV10": 718.0, "r²SCAN": 769.1, "PBEsol": 664.2, "LDA": 673.6, "HSE06": 765.8, "methods_agree_on_the_sign": "yes"}, "zinc blende": {"r²SCAN+rVV10": -17.5, "r²SCAN": -16.9, "PBEsol": -18.1, "LDA": -19.8, "HSE06": -13.4, "methods_agree_on_the_sign": "yes"}}, "lowest_of_these": {"r²SCAN+rVV10": "zinc blende", "r²SCAN": "zinc blende", "PBEsol": "zinc blende", "LDA": "zinc blende", "HSE06": "zinc blende"}, "changes": {"from": "GaN, stress-free", "the layered hexagonal (held flat) phase's energy over the wurtzite phase's, in meV per formula unit": {"r²SCAN+rVV10": -65.4, "r²SCAN": -62.5, "PBEsol": -72.0, "LDA": -78.7, "HSE06": -61.7, "methods_agree_on_the_sign": "yes"}, "the rock salt phase's energy over the wurtzite phase's, in meV per formula unit": {"r²SCAN+rVV10": -173.3, "r²SCAN": -178.0, "PBEsol": -196.3, "LDA": -207.0, "HSE06": -189.3, "methods_agree_on_the_sign": "yes"}, "the zinc blende phase's energy over the wurtzite phase's, in meV per formula unit": {"r²SCAN+rVV10": -31.2, "r²SCAN": -30.9, "PBEsol": -29.7, "LDA": -30.6, "HSE06": -32.3, "methods_agree_on_the_sign": "yes"}, "the wurtzite phase's gap, in eV": {"r²SCAN+rVV10": -0.29, "r²SCAN": -0.28, "PBEsol": -0.3, "LDA": -0.33, "HSE06": -0.28, "methods_agree_on_the_sign": "yes"}, "the wurtzite phase's last filled and first empty levels, in eV": {"HSE06": [0.31, 0.03]}}, "phases": {"wurtzite": {"search": "PET-MAD relaxed 51 starts, of which 51 kept this phase, and r²SCAN+rVV10 refined 2.", "r²SCAN+rVV10": {"a_A": 3.168, "c_A": 5.141, "c_over_a": 1.623, "mean_u": 0.3777, "least_and_most_buckling_of_a_column_A": [0.53, 0.74], "volume_per_cation_site_A3": 22.34, "by_element": {"Ga": {"coordination": 3.9, "bond_A": 1.939, "bader_charge_e": 1.66}, "Si": {"coordination": 3.9, "bond_A": 1.777, "bader_charge_e": 3.14}, "Mg": {"coordination": 3.9, "bond_A": 2.03, "bader_charge_e": 1.7}, "N": {"coordination": 3.7, "bond_A": 1.914, "bader_charge_e": -1.85}}}, "r²SCAN": {"a_A": 3.175, "c_A": 5.152}, "PBEsol": {"a_A": 3.174, "c_A": 5.154}, "LDA": {"a_A": 3.145, "c_A": 5.109}, "gap_eV": {"r²SCAN+rVV10": 2.08, "r²SCAN": 2.08, "PBEsol": 1.59, "LDA": 1.8, "HSE06": 2.98}}, "layered hexagonal (held flat)": {"r²SCAN+rVV10": {"a_A": 3.311, "c_A": 4.553, "c_over_a": 1.375, "mean_u": 0.5, "least_and_most_buckling_of_a_column_A": [0.0, 0.0], "volume_per_cation_site_A3": 21.61, "by_element": {"Ga": {"coordination": 3.8, "bond_A": 1.954, "bader_charge_e": 1.7}, "Si": {"coordination": 4.0, "bond_A": 1.813, "bader_charge_e": 3.12}, "Mg": {"coordination": 4.3, "bond_A": 2.072, "bader_charge_e": 1.71}, "N": {"coordination": 3.7, "bond_A": 1.934, "bader_charge_e": -1.88}}}, "r²SCAN": {"a_A": 3.312, "c_A": 4.589}, "PBEsol": {"a_A": 3.322, "c_A": 4.555}, "LDA": {"a_A": 3.293, "c_A": 4.51}, "gap_eV": {"r²SCAN+rVV10": 1.94, "r²SCAN": 1.91, "PBEsol": 1.47, "LDA": 1.72, "HSE06": 2.78}, "last_filled_and_first_empty_levels'_shifts_from_the_wurtzite_phase_eV": {"HSE06": [0.23, 0.03]}}, "rock salt": {"search": "PET-MAD relaxed 51 starts, of which 51 kept this phase, and r²SCAN+rVV10 refined 2.", "r²SCAN+rVV10": {"a_A": 4.188, "volume_per_cation_site_A3": 18.36, "by_element": {"Ga": {"coordination": 5.8, "bond_A": 2.094, "bader_charge_e": 1.75}, "Si": {"coordination": 5.8, "bond_A": 1.938, "bader_charge_e": 3.1}, "Mg": {"coordination": 5.9, "bond_A": 2.164, "bader_charge_e": 1.72}, "N": {"coordination": 5.6, "bond_A": 2.072, "bader_charge_e": -1.92}}}, "r²SCAN": {"a_A": 4.197}, "PBEsol": {"a_A": 4.2}, "LDA": {"a_A": 4.161}, "gap_eV": {"r²SCAN+rVV10": 1.7, "r²SCAN": 1.68, "PBEsol": 1.1, "LDA": 1.15, "HSE06": 2.47}, "last_filled_and_first_empty_levels'_shifts_from_the_wurtzite_phase_eV": {"HSE06": [-0.19, -0.7]}}, "zinc blende": {"search": "PET-MAD relaxed 51 starts, of which 51 kept this phase, and r²SCAN+rVV10 refined 2.", "r²SCAN+rVV10": {"a_A": 4.468, "volume_per_cation_site_A3": 22.3, "by_element": {"Ga": {"coordination": 3.9, "bond_A": 1.941, "bader_charge_e": 1.65}, "Si": {"coordination": 3.9, "bond_A": 1.771, "bader_charge_e": 3.14}, "Mg": {"coordination": 4.0, "bond_A": 2.032, "bader_charge_e": 1.69}, "N": {"coordination": 3.8, "bond_A": 1.916, "bader_charge_e": -1.84}}}, "r²SCAN": {"a_A": 4.477}, "PBEsol": {"a_A": 4.478}, "LDA": {"a_A": 4.437}, "gap_eV": {"r²SCAN+rVV10": 2.28, "r²SCAN": 2.27, "PBEsol": 1.77, "LDA": 2.0, "HSE06": 3.18}, "last_filled_and_first_empty_levels'_shifts_from_the_wurtzite_phase_eV": {"HSE06": [-0.29, -0.09]}}}, "r²SCAN+rVV10_structure_of_the_wurtzite_phase": {"cell_A": [[9.503, 0.0, 0.0], [0.0, 10.973, 0.0], [0.0, 0.0, 10.282]], "fractional_positions": {"Ga": "0.0008 0.9934 0.0001; 0.1719 0.2507 0.9978; 0.0009 0.1674 0.2508; 0.1648 0.4150 0.2527; 0.0031 0.9983 0.5026; 0.1703 0.2492 0.5029; 0.0013 0.1668 0.7496; 0.1678 0.4173 0.7422; 0.0015 0.4987 0.9986; 0.9959 0.6647 0.2504; 0.1699 0.9196 0.2517; 0.0005 0.5017 0.5018; 0.1622 0.7508 0.5011; 0.0010 0.6684 0.7505; 0.1681 0.9121 0.7525; 0.3338 0.1653 0.2476; 0.4984 0.4180 0.2506; 0.4968 0.2497 0.5040; 0.3305 0.5004 0.9997; 0.4986 0.7477 0.9970; 0.5016 0.9223 0.2530; 0.5031 0.7508 0.4985; 0.4988 0.9124 0.7524; 0.8330 0.2518 0.9986; 0.6655 0.1682 0.2497; 0.6641 0.0007 0.5037; 0.8328 0.2467 0.5015; 0.6612 0.1704 0.7502; 0.8326 0.4164 0.7471; 0.6691 0.4973 0.9987; 0.8302 0.7523 0.9983; 0.8288 0.9201 0.2546; 0.6652 0.5004 0.4998; 0.8341 0.7522 0.5016; 0.6679 0.6663 0.7471; 0.8340 0.9180 0.7514", "Si": "0.1702 0.7464 0.0010; 0.4988 0.2566 0.0007; 0.3355 0.6601 0.2496; 0.3304 0.4996 0.4976; 0.8348 0.4175 0.2530; 0.6675 0.6632 0.2533", "Mg": "0.3372 0.9992 0.9910; 0.3334 0.0002 0.5050; 0.3365 0.1669 0.7519; 0.4983 0.4182 0.7456; 0.3326 0.6678 0.7454; 0.6645 0.0031 0.9955", "N": "0.9982 0.9986 0.1897; 0.1655 0.2528 0.1880; 0.0009 0.1678 0.4380; 0.1759 0.4252 0.4396; 0.0015 0.0004 0.6912; 0.1598 0.2536 0.6874; 0.0016 0.1643 0.9422; 0.1666 0.4186 0.9362; 0.9870 0.4933 0.1940; 0.1805 0.7375 0.1825; 0.9973 0.6651 0.4352; 0.1604 0.9100 0.4344; 0.9981 0.5018 0.6886; 0.1581 0.7501 0.6843; 0.0124 0.6697 0.9516; 0.1609 0.8945 0.9483; 0.3347 0.9981 0.1916; 0.5023 0.2566 0.1778; 0.3337 0.1757 0.4323; 0.4868 0.4272 0.4382; 0.3315 0.9920 0.7019; 0.5059 0.2500 0.6831; 0.3494 0.1837 0.9520; 0.4992 0.4129 0.9547; 0.3305 0.5093 0.1928; 0.5012 0.7264 0.1992; 0.3309 0.6534 0.4238; 0.5067 0.9110 0.4364; 0.3258 0.5001 0.6627; 0.5088 0.7478 0.6810; 0.3202 0.6682 0.9490; 0.5043 0.9038 0.9377; 0.6678 0.0032 0.1932; 0.8323 0.2673 0.1931; 0.6654 0.1700 0.4361; 0.8339 0.4162 0.4245; 0.6681 0.0019 0.6925; 0.8337 0.2501 0.6892; 0.6538 0.1866 0.9445; 0.8362 0.4187 0.9379; 0.6814 0.5051 0.2003; 0.8167 0.7431 0.1933; 0.6695 0.6643 0.4230; 0.8332 0.9176 0.4420; 0.6753 0.5037 0.6824; 0.8346 0.7502 0.6895; 0.6672 0.6608 0.9397; 0.8390 0.9131 0.9379"}}, "run_times": ["one phase's search with PET-MAD, and its r²SCAN+rVV10 relaxations in our DFT code, 6 runs (96 atoms): 147 to 212 s each on 8 vCPUs (AMD EPYC).", "one route's r²SCAN+rVV10 relaxations and elastic bands in our DFT code, with starts and steps from PET-MAD (96 atoms): 798 s on 8 vCPUs (AMD EPYC).", "r²SCAN+rVV10 single points in our DFT code, with a search for lower electronic states and Bader charges (96 atoms): 330 s on 16 vCPUs (AMD EPYC).", "the phases, bands and saddle relaxed again in r²SCAN, in our DFT code, with steps from PET-MAD (96 atoms): 440 s on 8 vCPUs (AMD EPYC).", "r²SCAN single points in our DFT code, with a search for lower electronic states (96 atoms): 96 s on 16 vCPUs (Intel Xeon).", "the phases, bands and saddle relaxed again in PBEsol, in our DFT code, with steps from PET-MAD (96 atoms): 666 s on 8 vCPUs (AMD EPYC).", "PBEsol single points in our DFT code, with a search for lower electronic states (96 atoms): 51 s on 16 vCPUs (AMD EPYC).", "the phases, bands and saddle relaxed again in LDA, in our DFT code, with steps from PET-MAD (96 atoms): 302 s on 8 vCPUs (AMD EPYC).", "LDA single points in our DFT code, with a search for lower electronic states (96 atoms): 74 s on 16 vCPUs (AMD EPYC).", "HSE06 single points in our DFT code, with a search for lower electronic states (96 atoms): 49 s on one H200."]}